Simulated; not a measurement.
{"property": "how strain changes a point defect's energies", "host": "fcc Al", "formula": "Al", "defect": "Be on a site of Al", "symbol": "Be_Al", "method": "Plane-wave PAW DFT, in a supercell of 108 sites with 8×8×8 k-points, Methfessel–Paxton smearing of 0.2 eV and the defect's own symmetry, at 0 K and without vibrations, dispersion or spin–orbit coupling. It started on that site and was rattled and relaxed, and no other site was searched. PBEsol relaxed the atoms to 0.005 eV/Å without strain, and to 0.01 at each strain of the series. r²SCAN and RPBE each moved the atoms again, without strain. Each method has its own lattice and elastic constants, and its cutoff's middle is 390 eV in PBEsol, 450 eV in r²SCAN and 390 eV in RPBE. Each relaxed cell was searched for lower electronic states of that symmetry. A strained one starts from the unstrained structure and magnetic order, so another form may come lower under strain. Dipoles come from the stress less the perfect supercell's, averaged over the defect's own symmetry.", "known_error": "On about 4×4×4 k-points the main method (PBEsol, or RPBE in Fe, Co and Ni) missed 63 measured volumes of solutes and vacancies in elemental metals by just over 25% of their mean size on average, with every clear sign right, which narrowly fails a mark that was set beforehand. It was worst in iron and for both vacancies that were checked, whose contractions came out about twice the measured ones. No compound was checked. The series' departures from straight lines depend on the k-mesh, and are unsure.", "definitions": "Strain and stress are positive in tension. The conventional cell's a lies along x and its b in the plane of x and y, and tensors are listed as xx, yy, zz, yz, xz and xy. The elastic dipole is minus the formation energy's slope in the strain, with the atoms' chemical potentials fixed. The relaxation volume is that energy's slope in the pressure, where 1 Å³ is 6.24 meV/GPa. It's the crystal's change of volume at a fixed number of sites. An atom's listed neighbours are only its nearest, and may leave out bonds that are over about a tenth longer. Under biaxial strain the crystal is a film on the named plane with a free face, and under uniaxial stress a bar along the named direction with free sides, both by linear elasticity.", "notes": [], "host_crystal": {"space_group": "Fm-3m", "a_b_c_Å": {"PBEsol": [4.015, 4.015, 4.015], "r²SCAN": [3.994, 3.994, 3.994], "RPBE": [4.065, 4.065, 4.065]}, "volume_per_atom_Å3": {"PBEsol": 16.18, "r²SCAN": 15.93, "RPBE": 16.8}, "bulk_modulus_GPa": {"PBEsol": 82, "r²SCAN": 92, "RPBE": 76}, "elastic_constants_in_PBEsol_GPa": {"C11": 118, "C12": 64, "C44": 36}}, "structure_in_PBEsol": {"point_group_within_0.04_Å": "m-3m", "in_words": "One Be has 12 Al at 2.78 Å, and lies on a site of Al, which in the perfect crystal has 12 neighbours at a mean 2.84 Å.", "nearest_atoms_Å": ["Be 0.00 0.00 0.00", "Al 1.97 1.97 0.00", "Al 1.97 0.00 1.97", "Al 1.97 0.00 -1.97", "Al -1.97 1.97 0.00", "Al -1.97 -1.97 0.00", "Al 0.00 -1.97 -1.97", "Al -1.97 0.00 1.97", "Al 0.00 1.97 1.97", "Al 0.00 -1.97 1.97", "Al 1.97 -1.97 0.00", "Al -1.97 0.00 -1.97", "Al 0.00 1.97 -1.97"]}, "Bader_charges_and_volumes_in_PBEsol": "Be +0.29 e and 10.0 Å³", "elastic_dipole_eV": {"PBEsol": [-3.8, -3.8, -3.8, 0.0, 0.0, 0.0], "r²SCAN": [-3.8, -3.8, -3.8, 0.0, 0.0, 0.0], "RPBE": [-3.7, -3.7, -3.7, 0.0, 0.0, 0.0]}, "relaxation_volume_Å3": {"PBEsol": -7.3, "r²SCAN": -6.6, "RPBE": -7.8}, "slopes_of_the_formation_energy": {"meV_per_%_of_biaxial_strain": {"(1 1 1)": {"PBEsol": 42, "r²SCAN": 45, "RPBE": 40}}, "meV_per_%_of_strain_under_uniaxial_stress": {"[1 0 0]": {"PBEsol": 11, "r²SCAN": 13, "RPBE": 11}}}, "agreement_of_the_methods": "Each of the defect's volumes and slopes has 3 methods. Of the 3 that aren't close to zero, they agree on every sign, and their range is a median 15% of the largest size.", "series_in_PBEsol": {"hydrostatic_pressure": {"volume_change_%": [-1.5, 0.0, 1.5], "pressure_GPa": [1.28, 0.0, -1.19], "defect": {"change_in_formation_energy_meV": [-58, 0, 55], "mean_distance_from_Be_to_its_12_nearest_Al_Å": [2.769, 2.783, 2.797]}}, "biaxial_strain_on_(1 1 1)": {"strain_%": [-2.0, -1.0, 0.0, 1.0, 2.0], "stress_GPa": [-3.16, -1.48, 0.0, 1.28, 2.36], "volume_change_per_unit_strain": 1.12, "defect": {"change_in_formation_energy_meV": [-93, -44, 0, 40, 74], "mean_distance_from_Be_to_its_12_nearest_Al_Å": [2.763, 2.773, 2.783, 2.793, 2.803]}}, "uniaxial_stress_along_[1 0 0]": {"strain_%": [-1.0, 0.0, 1.0], "stress_GPa": [-0.74, 0.0, 0.73], "volume_change_per_unit_strain": 0.3, "defect": {"change_in_formation_energy_meV": [-11, 0, 11], "mean_distance_from_Be_to_its_12_nearest_Al_Å": [2.78, 2.783, 2.785]}}}, "run_times": ["PBEsol relaxation, in the DFT code (108 atoms): 53 s on 16 vCPUs (Intel Xeon).", "PBEsol relaxation and search for lower states of the perfect supercell, in the DFT code (108 atoms): 41 s on 16 vCPUs (AMD EPYC).", "PBEsol relaxation and search for lower states, in the DFT code (108 atoms): 220 s on 16 vCPUs (Intel Xeon).", "PBEsol relaxations and searches for lower states under strain of the perfect supercell, in the DFT code, 3 runs (108 atoms): 75 to 304 s each on 16 vCPUs (AMD EPYC).", "PBEsol relaxations and searches for lower states under strain, in the DFT code, 3 runs (108 atoms): 214 to 1,793 s each on 16 vCPUs (Intel Xeon).", "r²SCAN relaxation and search for lower states of the perfect supercell, in the DFT code (108 atoms): 57 s on 16 vCPUs (AMD EPYC).", "r²SCAN relaxation and search for lower states, in the DFT code (108 atoms): 428 s on 16 vCPUs (Intel Xeon).", "RPBE relaxation and search for lower states of the perfect supercell, in the DFT code (108 atoms): 39 s on 16 vCPUs (AMD EPYC).", "RPBE relaxation and search for lower states, in the DFT code (108 atoms): 170 s on 16 vCPUs (Intel Xeon)."]}